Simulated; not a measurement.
{"property": "capture of carriers at a defect's level", "host": "wurtzite GaN", "formula": "GaN", "space_group": "P6_3mc", "defect": "Fe on a site of Ga next to an interstitial Ga", "symbol": "Fe_Ga–Ga_i", "level": "(+3/+2)", "series": ["Capture at the levels of Fe_Ga–Ga_i in wurtzite GaN", "Capture at the (+3/+2) level of Fe_Ga in wurtzite GaN, alone and with a neighbouring defect", "Capture at the (+3/+2) level of Ga_i in wurtzite GaN, alone and with a neighbouring defect"], "method": "Every value is calculated by DFT, and not measured, in our plane-wave PAW DFT code. Each is under its method's name: the screened hybrid HSE06; DD-r²SCAN, which is r²SCAN with a share of 1/ε∞ = 0.184 of unscreened exact exchange; the middle-range hybrid HISS; or plain r²SCAN, whose gap is too narrow. The cell has 156 sites, on r²SCAN's lattice, with one mean-value k-point and smooth cutoffs centred on 480 eV (HSE06 and HISS) and 510 eV (DD-r²SCAN and r²SCAN). Each charge's start came from a search of many sites, shapes and spins in r²SCAN and HSE06, on an earlier build. HSE06 relaxed those starts. To find two states that a downhill path joins, one charge's structure is then given the other charge and relaxed. Each method relaxed both states at those spins, and followed each along the line through the minima, with closed shells kept unpolarised. Lower electronic states were searched for at both minima's structures, and not at the other points. The points take a looser SCF tolerance than the default, which moved a test's energy by under 0.2 meV. Where the carrier leaves its orbital on the defect, the difference of the two curves is extended as a straight line. Levels have Kumagai and Oba's correction (Phys. Rev. B 89, 195205), and count from that method's own band edges. The ions beyond the cell are added, as a second vibration that a point charge displaces, to the relaxation energies, Huang–Rhys factors, light, barriers and cross-sections. Cross-sections follow Alkauskas, Yan and Van de Walle (Phys. Rev. B 90, 075202), on each method's anharmonic curves. All take HSE06's electron–phonon coupling with the bands within 26 meV of the edge, uncorrected for the cell's charge, and a point charge's Sommerfeld factor at HSE06's harmonic mean mass. That analysis is by our own code. There is no spin–orbit coupling, dispersion term, vibrational entropy or narrowing of the gap by vibrations.", "lab_check": {"result": "This kind missed most of the marks that were set before it was compared with measurements. Only its levels passed. The figures are HSE06's, mostly for Si, Ge and GaN, and no gate oxide or silicon nitride was checked.", "levels": "Passed in HSE06 and DD-r²SCAN, and missed in the other two. 55 of 57 were found, and missed by 0.13 eV on average (10% of the gap), and by up to 0.67. DD-r²SCAN's missed by 0.13, HISS's by 0.18 and r²SCAN's by 0.28. Differences within a host missed by 0.14 eV, which is 90% of their mean size, though those over 0.2 eV had the right sign in 93% of pairs. The only three in oxides (Ga₂O₃ and ZnO) were all about 0.4 eV too shallow (34 to 71% of their depth). HSE06's gaps of GaN and AlN are 8% too narrow, and the other hybrids' 5 to 16% too wide. Oxides' gaps may be further off.", "relaxation_energies": "Missed. 20 were too large by 0.17 eV on average (53% of the measured mean), as an offset and not a factor, and the other hybrids' were larger still. In GaN about 0.07 eV of that comes from how the measured ones are defined. Changes within a host were good to 28%, and those over 0.1 eV had the right sign in 96% of pairs. Ten phonon energies were 37% too low, largely as they leave out the ions beyond the cell.", "light": "Missed. All 16 energies were too low, by 0.45 eV on average (17%; DD-r²SCAN's missed by 12% and HISS's by 11%) and by up to 1.3 in ZnO, though changes over 0.2 eV within a host all had the right sign. Ten widths in GaN were within 11% on average, but their order was unreliable.", "cross_sections": "Missed badly. 30 of 44 got a value. The 16 that release under three times their relaxation energy were off by a median factor of 10, and by up to 10⁵. The other 14 were off by a median factor of about 6,000, and by up to 10¹⁰ or more, nearly all too low, as were all 7 at attractive centres.", "barriers": "Missed. The cross-sections' own had a value for only 11, which missed by 0.02 eV on average, or as much as their size. Of the 16 classical barriers on the curves, 8 were under 0.1 eV, and the rest were 0.12 to 2.3 eV. So a high barrier or a small cross-section here doesn't show that the real capture is slow."}, "known_error": "A random sample, of 69 levels of 25 defects, was repeated in HSE06 in a cell about twice as large, at one k-point. In gaps over 2 eV the levels moved by 0.3% of the gap on average, the relaxation energies by 1.5% of their mean and the barriers by 5% of theirs. In narrower gaps those were 1.3%, 7% and 27%, the last mostly in a few cases. Cross-sections typically moved under twofold, but at worst by over 10⁵ (in Ge). By the later, fuller set of those repeats, about one in nine distances between the minima, and one in seven Huang–Rhys factors, moved by 10% or more. Searching 26 crossings in all coordinates changed their barriers by about 20% of their mean, and lowered 5 by over 0.1 eV. In a small cell, VASP's HSE06 repeated 172 sums of the two relaxation energies to 0.3% of their mean in the wider gaps, and to 0.5% in the narrower. In one more it ended in another electronic state, and was 55% higher. A barrier that rests on an extended curve is rough. Searching 61 defects again, with three times the random moves, found a lower state at 7 of their 183 stable charges (4%).", "definitions": "Q is the mass-weighted distance along the straight line from the higher charge's minimum (x = 0) to the lower's (x = 1). A charge's relaxation energy is its energy at the other's structure above its own minimum. Its phonon energy is from the cell's curvature along Q about that minimum, and its Huang–Rhys factor counts the phonons in its relaxation. A barrier on the curves is the least classical energy at which the two states meet, with the carrier at its band's edge. Tunnelling or a crossing off the line can make a real activation energy far lower, and a repulsive centre's field adds to it. Marcus's is (released − λ)²/4λ, for the mean relaxation energy λ, where the two are within twofold. A capture is inverted if it releases more than the final charge's relaxation energy. Light's energies are vertical ones, between the level and that band's edge. They're given where they lie in the gap and both charges keep the carrier on the defect, and don't show that it glows. A width is at half height, for a Gaussian. It takes one vibration along the line for all those in the cell, and so is narrower than they would give wherever soft and stiff ones both take part. A cross-section is for direct capture by many phonons alone, into one final structure, and is the coefficient over √(3kT/m), with the density-of-states mass. It leaves out capture through excited or hydrogen-like states, other vibrations, Auger capture and light, so a real one can be far larger. The carrier is taken to be in its band, though many oxides trap holes by themselves. A host's atom between the sites, with an empty site beside it, has sometimes just swung aside by about 1 Å, with its bonds whole. A small v is a vacancy.", "notes_with_values_in_HSE06_unless_they_name_another_method": ["Some of these results are doubtful; see the notes after them."], "band_gap_eV": {"HSE06": 3.21, "DD-r²SCAN": 3.69, "HISS": 4.06, "r²SCAN": 2.36}, "level_above_valence_band_eV": {"HSE06": 0.16, "DD-r²SCAN": 0.45, "HISS": 0.18, "r²SCAN": -0.1}, "distance_between_the_minima_u½Å": {"HSE06": 1.62, "DD-r²SCAN": 1.8, "HISS": 1.36, "r²SCAN": 2.39}, "longest_move_of_an_atom_Å": {"HSE06": 0.14, "DD-r²SCAN": 0.16, "HISS": 0.09, "r²SCAN": 0.24}, "part_of_each_relaxation_energy_from_ions_beyond_the_cell_eV": 0.14, "states": [{"charge": 3, "net_spin_μB": 5, "structure_in_HSE06": "One Fe lies between the sites, with 3 N at 1.94 Å and 6 Ga at 2.43 to 2.54 Å.", "relaxation_energy_eV": {"HSE06": 0.53, "DD-r²SCAN": 0.56, "HISS": 0.56, "r²SCAN": 0.54}, "phonon_energy_meV": {"HSE06": 35, "DD-r²SCAN": 33, "HISS": 43, "r²SCAN": 25}, "Huang_Rhys_factor": {"HSE06": 13.0, "DD-r²SCAN": 14.0, "HISS": 11.0, "r²SCAN": 17.0}}, {"charge": 2, "net_spin_μB": 4, "structure_in_HSE06": "One Fe lies between the sites, with 3 N at 1.95 Å and 6 Ga at 2.45 Å.", "relaxation_energy_eV": {"HSE06": 0.51, "DD-r²SCAN": 0.54, "HISS": 0.57, "r²SCAN": 0.51}, "phonon_energy_meV": {"HSE06": 35, "DD-r²SCAN": 33, "HISS": 45, "r²SCAN": 25}, "Huang_Rhys_factor": {"HSE06": 12.0, "DD-r²SCAN": 13.0, "HISS": 11.0, "r²SCAN": 16.0}}], "electron_capture": {"reaction": "Fe_Ga–Ga_i(+3) + e⁻ → Fe_Ga–Ga_i(+2)", "centre": "attractive", "energy_released_eV": {"HSE06": 3.05, "DD-r²SCAN": 3.24, "HISS": 3.88, "r²SCAN": 2.47}, "barrier_rests_on_an_extended_curve_in": "HSE06, DD-r²SCAN, HISS and r²SCAN", "barrier_on_the_curves_eV": {"HSE06": "over 2.5", "DD-r²SCAN": "over 2.5", "HISS": "over 2.5"}, "Marcus's_barrier_eV": {"HSE06": "over 2.5", "DD-r²SCAN": "over 2.5", "HISS": "over 2.5", "r²SCAN": 1.8}, "emitted_light_eV": {"HSE06": 2.53, "DD-r²SCAN": 2.7, "HISS": 3.31, "r²SCAN": 1.96}, "its_width_at_0_K_eV": {"HSE06": 0.37, "DD-r²SCAN": 0.37, "HISS": 0.42, "r²SCAN": 0.33}, "doubts_on_the_cross_section": "In HSE06 the capture releases over three times its relaxation energy, where one vibration gives far too little, and other routes usually take over. An attractive centre often captures much faster through its hydrogen-like states.", "direct_multiphonon_cross_section_at_300_K_cm²": {"HSE06": "under 1e-24", "DD-r²SCAN": "under 1e-24", "HISS": "under 1e-24", "r²SCAN": "under 1e-24"}, "in_HSE06": {"coupling_eV_per_u½Å": 0.022, "coupling_taken_at": "Fe_Ga–Ga_i(+2)", "Sommerfeld_factor_at_300_K": 22.0}}, "hole_capture": {"reaction": "Fe_Ga–Ga_i(+2) + h⁺ → Fe_Ga–Ga_i(+3)", "centre": "repulsive", "energy_released_eV": {"HSE06": 0.16, "DD-r²SCAN": 0.45, "HISS": 0.18, "r²SCAN": -0.1}, "barrier_on_the_curves_eV": {"HSE06": 0.06, "DD-r²SCAN": 0.01, "HISS": 0.07}, "Marcus's_barrier_eV": {"HSE06": 0.06, "DD-r²SCAN": 0.0, "HISS": 0.07, "r²SCAN": 0.19}, "absorbed_light_that_frees_the_carrier_eV": {"HSE06": 0.68, "DD-r²SCAN": 0.99, "HISS": 0.75, "r²SCAN": 0.4}, "doubts_on_the_cross_section": "The coupling along the line is very weak, as it is where symmetry forbids it, so other vibrations, or a band just past the edge, may carry the capture. With the coupling at Fe_Ga–Ga_i(+2) instead, HSE06 gives 2.9e-24 cm². A point charge overstates the repulsion of so heavy or weakly screened a carrier.", "direct_multiphonon_cross_section_at_300_K_cm²": {"HSE06": 6.4e-23, "DD-r²SCAN": 7.9e-22, "HISS": 4.2e-23, "r²SCAN": "under 1e-24"}, "its_range_among_the_hybrids_in_decades": 1.3, "in_HSE06": {"coupling_eV_per_u½Å": 0.0011, "coupling_taken_at": "Fe_Ga–Ga_i(+3)", "Sommerfeld_factor_at_300_K": 7.2e-05, "coefficient_at_300_K_cm³_per_s": 6.4e-16, "cross_section_cm²": {"150 K": 2e-24, "450 K": 3.4e-22}, "its_activation_energy_near_300_K_eV": 0.12}}, "agreement_between_methods": {"the_level_lies": {"in the gap's lower half": "HSE06, DD-r²SCAN and HISS", "outside the gap": "r²SCAN"}, "the_lower_barrier_on_the_curves_is": {"the hole's": "HSE06, DD-r²SCAN, HISS and r²SCAN"}, "the_electron's_capture_is": {"inverted": "HSE06, DD-r²SCAN, HISS and r²SCAN"}, "the_hole's_capture_is": {"not inverted": "HSE06, DD-r²SCAN, HISS and r²SCAN"}, "range_of_λ_among_the_hybrids_as_percent_of_its_mean": 8}, "atoms_in_HSE06": {"orbital_that_takes_the_carrier": "By Löwdin's projections at x = 0.5 and one k-point, which can make like atoms differ, it has 73% on Fe1 (mostly d), and 1% on the half of the atoms that is furthest from the defect.", "bonds_and_near_distances_that_change_most_Å_from_+3_to_+2": ["N4–Fe1 2.524 → 2.663", "N5–Fe1 2.526 → 2.663", "N6–Fe1 2.530 → 2.666", "Fe1–Ga6 2.544 → 2.451", "Ga4–Fe1 2.541 → 2.449", "Ga5–Fe1 2.542 → 2.450"], "columns": "atom | place at x = 0, in Å from the defect's middle | move to x = 1, in Å | moments at x = 0 and 1, in μB | Bader charges likewise", "nearest_atoms": ["Fe1 | 0.00 0.00 0.00 | 0.00 0.00 0.14 | 3.73 3.24 | 1.39 1.05", "N1 | -1.54 0.89 0.77 | -0.06 0.03 0.00 | 0.22 0.14 | -1.63 -1.66", "N2 | 1.54 0.89 0.77 | 0.06 0.03 0.01 | 0.22 0.14 | -1.63 -1.66", "N3 | 0.00 -1.78 0.77 | 0.00 -0.07 0.00 | 0.22 0.14 | -1.63 -1.66", "Ga1 | -1.74 1.01 -1.37 | 0.04 -0.02 0.05 | 0.02 0.02 | 1.64 1.64", "Ga2 | 1.75 1.00 -1.36 | -0.04 -0.02 0.05 | 0.02 0.02 | 1.64 1.64", "Ga3 | 0.00 -2.01 -1.37 | 0.00 0.05 0.05 | 0.02 0.02 | 1.64 1.64", "N4 | -1.56 -0.90 -1.76 | -0.03 -0.01 -0.03 | 0.07 0.03 | -1.66 -1.67", "N5 | 0.00 1.81 -1.76 | 0.00 0.03 -0.03 | 0.07 0.03 | -1.66 -1.67", "N6 | 1.57 -0.91 -1.77 | 0.03 -0.01 -0.02 | 0.07 0.03 | -1.66 -1.67", "Ga4 | 1.73 -1.00 1.57 | 0.00 0.00 -0.01 | 0.02 0.01 | 1.65 1.64", "Ga5 | -1.73 -1.00 1.57 | 0.01 0.00 -0.01 | 0.02 0.01 | 1.65 1.64", "Ga6 | 0.00 2.00 1.57 | 0.00 -0.01 -0.01 | 0.02 0.01 | 1.65 1.64"]}, "curves_in_HSE06": {"columns": "x | Q in u½Å | the cell's energy in eV above its own minimum, of Fe_Ga–Ga_i(+3) | of Fe_Ga–Ga_i(+2). Brackets mark a point that the curve leaves out, as one charge's electrons are changing their state there or before it, and a dash one that wasn't obtained.", "points": ["-2.64 | -4.28 | 2.599 | –", "-1.93 | -3.13 | 1.398 | –", "-1.26 | -2.04 | 0.598 | (1.697)", "-0.60 | -0.98 | 0.139 | 0.921", "0.00 | 0.00 | 0.000 | 0.371", "0.25 | 0.41 | 0.024 | 0.212", "0.50 | 0.81 | 0.095 | 0.096", "0.75 | 1.22 | 0.214 | 0.024", "1.00 | 1.62 | 0.382 | 0.000", "1.60 | 2.60 | 0.985 | 0.149", "2.20 | 3.57 | (1.588) | 0.612", "2.80 | 4.54 | – | 1.410", "3.41 | 5.53 | – | 2.607"]}, "host_crystal": {"primitive_cell_Å": ["3.1839 0.0000 0.0000", "-1.5920 2.7574 0.0000", "0.0000 0.0000 5.1846"], "supercell_matrix": [[3, -1, 1], [-2, -3, 2], [1, -2, -2]], "nearest_image_Å": 12.6, "means_over_directions_in_r²SCAN": {"optical_permittivity": 5.43, "static_permittivity": 9.95, "mean_longitudinal_optical_phonon_meV": 91}, "masses_of_one_band_and_valley_in_HSE06": {"electron": {"density_of_states": 0.2, "harmonic_mean": 0.2}, "hole": {"density_of_states": 1.4, "harmonic_mean": 0.51}}}, "notes_on_the_results": {"notes_with_values_in_HSE06_unless_they_name_another_method": ["In Fe_Ga–Ga_i(+3), Fe has left its site.", "In Fe_Ga–Ga_i(+2), Fe has left its site.", "In r²SCAN the level lies outside the gap, so one of the two charges would give up its carrier to a band."]}, "run_times": ["HSE06 relaxation and search for lower electronic states in our DFT code, 3 runs (157 atoms): 32 to 46 s each on one H100.", "HSE06 in our DFT code: both charges' relaxations, the points of both curves, and the searches for lower electronic states (157 atoms): 283 s on one H100.", "HSE06 relaxation of the perfect supercell, and band edges in the primitive cell, in our DFT code (156 atoms): 19 s on one H200.", "HSE06 electron–phonon couplings with the band edges in our DFT code (157 atoms): 172 s on one H100.", "DD-r²SCAN in our DFT code: both charges' relaxations, the points of both curves, and the searches for lower electronic states (157 atoms): 309 s on one H100.", "DD-r²SCAN relaxation of the perfect supercell, and band edges in the primitive cell, in our DFT code (156 atoms): 17 s on one H200.", "HISS in our DFT code: both charges' relaxations, the points of both curves, and the searches for lower electronic states (157 atoms): 329 s on one H100.", "HISS relaxation of the perfect supercell, and band edges in the primitive cell, in our DFT code (156 atoms): 28 s on one H200.", "r²SCAN in our DFT code: both charges' relaxations, the points of both curves, and the searches for lower electronic states (157 atoms): 1,153 s on 32 vCPUs (AMD EPYC 9755).", "r²SCAN relaxation of the perfect supercell, and band edges in the primitive cell, in our DFT code (156 atoms): 12 s on one H200."]}